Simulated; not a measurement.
{"formula": "CsCuSc2S4", "space_group": "Cmcm", "property": "spin–orbit splittings at the band edges", "method": {"name": "r²SCAN with spin–orbit coupling", "program": "dft", "known_error": "In our tests on 11 semiconductors with no atom heavier than tellurium, r²SCAN's split-off energies were typically 5% under the measured ones (in Carrier and Wei, arXiv:cond-mat/0403409), while its gaps are usually too narrow, and its spin splittings have had only one test against measurement (Sakano et al., arXiv:1205.3005)."}, "notes": ["The bands, and so the gap, were made self-consistent with spin–orbit coupling, with no atom moved.", "The crystal has an inversion, which with time reversal keeps every level twofold, so no band's spins are split.", "Coordinates of k are in the reciprocal axes of the conventional cell.", "The remaining notes are on the crystal's structure and ground state.", "r²SCAN puts Cu's and Ag's filled d levels too high, so such a compound's gap is typically 0.6 to 1.1 eV too narrow, and can close."], "structure": {"cell": {"a": 3.836, "b": 13.662, "c": 13.352}, "sites": [["Cs", "4c", 0, 0.1087, 0.25], ["Cu", "4c", 0, 0.8296, 0.25], ["Sc", "8f", 0, 0.3675, 0.0632], ["S", "4a", 0, 0, 0], ["S", "4c", 0, 0.4184, 0.25], ["S", "8f", 0, 0.2509, 0.5995]], "relaxed_in": "r²SCAN", "starting_structure": "a calculated one, made by putting other elements into a structure from the Materials Project or the Crystallography Open Database and relaxing it with the learned potential PET-OMat"}, "values": {"r²SCAN_gap_without_the_coupling_eV": 1.1, "r²SCAN_gap_with_the_coupling_eV": 1.1, "valence_top_at": "near k = (0, 1, 0.42)", "conduction_bottom_at": "zone-boundary point k = (0, 1, 0)", "valence_spin_splitting_meV": 0, "valence_spin_splitting_coefficient_α_eV_Å": 0, "conduction_spin_splitting_meV": 0, "conduction_spin_splitting_coefficient_α_eV_Å": 0}, "ground_state": {"method": "r²SCAN", "program": "dft", "energy_above_hull_meV_per_atom": 66, "magnetic_order": "none"}, "notes_on_the_results": {"notes": ["Without the coupling, neither edge is a threefold level that lies clear of the other bands, so no split-off energy is given."]}, "run_times": {"this_property": ["r²SCAN+SOC single point with band energies (16 atoms, 24 k-points, with a search for the band edges over many further k-points): 21 s on 16 vCPUs (Intel Xeon)."]}}